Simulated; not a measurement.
{"formula": "SbAsS3", "space_group": "Pnma", "property": "large polarons", "method": {"name": "r²SCAN+rVV10, by Fröhlich's model and Feynman's solution of it, from the band masses, the Born charges and the vibrations at Γ, with the response to a field in r²SCAN", "program": "dft", "known_error": "In our tests on six simple semiconductors and halides, the electrons' coupling lay within 20% of the value that follows from measurements in five (listed by Devreese, arXiv:cond-mat/0004497) and was half of it in CuCl (whose measured phonon we took from memory), and holes, edges of d or f bands and compounds of Pb, Bi or Po weren't tested."}, "notes": ["The values leave out spin–orbit coupling.", "The remaining notes are on the crystal's structure and ground state.", "The gap in r²SCAN+rVV10 is typically 20 to 30% too narrow, by our tests."], "caution": "Some of these results are doubtful; see the notes after them.", "structure": {"cell": {"a": 11.289, "b": 3.71, "c": 11.301}, "sites": [["Sb", "4c", 0.175, 0.25, 0.025], ["As", "4c", 0.0451, 0.25, 0.6256], ["S", "4c", 0.1185, 0.25, 0.4399], ["S", "4c", 0.3207, 0.25, 0.196], ["S", "4c", 0.4353, 0.25, 0.6268]], "relaxed_in": "r²SCAN+rVV10", "starting_structure": "a calculated one from the Alexandria database"}, "values": {"electron_frohlich_coupling": null, "electron_polaron_binding_meV": null, "electron_polaron_mass_m_e": null, "hole_frohlich_coupling": null, "hole_polaron_binding_meV": null, "hole_polaron_mass_m_e": null, "mean_longitudinal_polar_phonon_meV": null}, "ground_state": {"method": "r²SCAN+rVV10", "program": "dft", "energy_above_hull_meV_per_atom": 36, "magnetic_order": "none"}, "notes_on_the_results": {"notes": ["A vibration at Γ is imaginary, at 50i cm⁻¹, so the crystal would distort. That vibration's kinetic energy is 50% As, 34% S and 16% Sb. The model can't be solved with that vibration. ε∞, which doesn't depend on the vibrations, is 11.00."]}, "run_times": {"this_property": ["r²SCAN+rVV10 finite-difference Γ-point phonons with their ground state (20 atoms, 32 k-points): 1.9 min on 16 vCPUs (AMD EPYC).", "r²SCAN DFPT permittivity and Born charges with their ground state (20 atoms, 32 k-points, further k-points of its own for the field's response): 3.2 min on 4 vCPUs (Intel Xeon 6975P-C).", "r²SCAN+rVV10 single point with band energies, 7 runs (20 atoms, 24 k-points): from 7 s (bands at 16 k-points) to 24 s (bands at 197 k-points) on 16 vCPUs (AMD EPYC), summing to 94 s.", "r²SCAN+rVV10 single point with band energies (20 atoms, 24 k-points, bands at 1 k-point): 13 s on 4 vCPUs (AMD EPYC).", "Together these used 68 vCPU-minutes."]}}